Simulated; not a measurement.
{"formula": "Cs3CdH5", "space_group": "I4/mcm", "property": "relaxed structure and formation energy", "method": {"name": "r²SCAN", "program": "dft", "known_error": "On compounds other than oxides and halides in our tests, it missed measured formation enthalpies by 0.06 eV per atom and volumes by 1.6% on average. Its competing phases and elements may have used one too. Put on one zero, their energies agreed within 0.13 meV per atom in nine of ten, but about one magnetic run in fifty ended in another state."}, "notes": ["A learned potential took the relaxation's first steps, and DFT finished it. No distortion of lower symmetry was looked for, except any that an order of spins or orbitals brings, so the crystal may be unstable against one.", "The hull is built from a list of measured and predicted phases of these elements, in the same method. Most of those were relaxed by a learned potential and then loosely by DFT, which in a few left the potential's cell as it was.", "The formation energy leaves out zero-point energy, which matters with so much hydrogen.", "A label such as Cs1 counts that element's sites, in the structure's order.", "The formation energy is relative to bcc Cs, hcp Cd and H₂ molecules.", "Our list of phases has no other structure of this formula, so none was compared.", "The gap in r²SCAN is typically 20 to 30% too narrow, by our tests."], "structure": {"cell": {"a": 8.376, "c": 12.7}, "sites": [["Cs", "4a", 0, 0, 0.25], ["Cs", "8h", 0.1797, 0.6797, 0], ["Cd", "4b", 0, 0.5, 0.25], ["H", "4c", 0, 0, 0], ["H", "16l", 0.1243, 0.6243, 0.3365]], "relaxed_in": "r²SCAN", "before_relaxation": {"source": "a calculated one from the Materials Project", "space_group": "I4/mcm", "cell": {"a": 8.403, "c": 12.682}, "sites": [["Cs", "4a", 0, 0, 0.25], ["Cs", "8h", 0.1806, 0.6806, 0], ["Cd", "4b", 0, 0.5, 0.25], ["H", "4c", 0, 0, 0], ["H", "16l", 0.1236, 0.6236, 0.3371]]}}, "values": {"formation_energy_eV_per_atom": -0.268, "energy_above_hull_meV_per_atom": 0, "cohesive_energy_eV_per_atom": 1.91, "band_gap_eV": 3.06, "gap_is_direct": true, "least_direct_gap_eV": 3.06, "density_g_per_cm3": 3.85, "volume_Å3_per_atom": 24.75, "magnetic_order": "none", "dimensions_of_bonding": 3, "is_polar": false, "nearest_neighbours_Å": {"Cd–H": 1.84, "Cs–H": 3.08}, "neighbours": {"Cs1": "10 H (2 at 3.18 and 8 at 3.49 Å)", "Cs2": "8 H (2 at 3.08, 2 at 3.11 and 4 at 3.32 Å)", "Cd": "4 H at 1.84 Å [CdH₄ tetrahedron]", "H1": "6 Cs (4 at 3.08 and 2 at 3.18 Å)", "H2": "1 Cd at 1.84 Å and 5 Cs (1 at 3.11, 2 at 3.32 and 2 at 3.49 Å)"}, "shortest_distances_of_other_pairs_Å": {"Cs–Cd": 3.82}, "lowest_mixture_of_other_formulas": [{"formula": "Cs2CdH4", "space_group": "Pnma", "share_of_atoms": 0.778, "formation_energy_eV_per_atom": -0.262, "structure_is_by_analogy": true}, {"formula": "CsH", "space_group": "Fm-3m", "share_of_atoms": 0.222, "formation_energy_eV_per_atom": -0.26, "structure_is_from": "the Materials Project"}], "energy_above_that_mixture_meV_per_atom": -6}, "notes_on_the_results": {"notes": ["The relaxed crystal is itself among the listed phases, one from the Materials Project, and the Materials Project or the COD lists a sample in its space group.", "No moments survive from a start with parallel spins.", "The band gap is direct, at Γ."]}, "run_times": {"relaxation_and_ground_state": ["r²SCAN single point, 2 runs (18 atoms): 11 s (5×5×5 k-mesh) and 13 s (3×3×3 k-mesh, spin-polarised) on 4 vCPUs (AMD EPYC).", "r²SCAN relaxation (18 atoms, 3×3×3 k-mesh, 5 steps): 14 s on 4 vCPUs (AMD EPYC).", "r²SCAN single point with band energies (18 atoms, 3×3×3 k-mesh, bands at 37 k-points): 8 s on 16 vCPUs (AMD EPYC).", "r²SCAN single point with band energies (18 atoms, 3×3×3 k-mesh, bands at 3 k-points): 7 s on 4 vCPUs (AMD EPYC).", "Together these used 5.1 vCPU-minutes."]}}